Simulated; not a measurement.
{"formula": "Cu4FeGe2S7", "space_group": "C2", "property": "infrared spectrum", "method": {"name": "r²SCAN, from the harmonic vibrations at Γ and the Born charges, with those charges from Berry phases, and with the electronic permittivity in PBEsol+U (U = 3.5 eV on Fe)", "program": "dft", "known_error": "In our tests of r²SCAN on 200 measured infrared and Raman lines of 41 crystals, half of the frequencies were within 1.6% and nine in ten within 7%, soft ones worst, but no intensity was compared with a measurement; none of those tests was on a magnet."}, "notes": ["By symmetry, the optical modes are 19A + 20B, seen in both Raman and infrared spectra.", "Only a few kinds of bond are examined in naming a mode's motion, so it may also stretch others.", "The magnetic order has less symmetry than the atoms, and the modes are averaged over its domains, so any splitting that it causes is left out.", "The lines are at their harmonic, transverse frequencies. Stability away from Γ wasn't calculated. Intensities are areas, averaged over directions and for a mole of the formula as it's written. A relative one has the largest as 100. Brackets give the direction of the field that is absorbed. Only the main shares of the kinetic energy are given.", "The remaining notes are on the crystal's structure and ground state.", "r²SCAN can choose the wrong magnetic order, or give one to a crystal that really has none."], "caution": "Some of these results are doubtful; see the notes after them.", "structure": {"cell": {"a": 11.708, "b": 5.315, "c": 8.343, "beta": 98.55}, "sites": [["Cu", "4c", 0.1422, 0, 0.4335], ["Cu", "4c", 0.2118, 0.5029, 0.1429], ["Fe", "2a", 0, 0.0105, 0], ["Ge", "4c", 0.0754, 0.5195, 0.7167], ["S", "2b", 0, 0.2617, 0.5], ["S", "4c", 0.0705, 0.7556, 0.2168], ["S", "4c", 0.1445, 0.2593, 0.9229], ["S", "4c", 0.2171, 0.7508, 0.6444]], "relaxed_in": "r²SCAN", "starting_structure": "a calculated one from the Open Quantum Materials Database"}, "values": {"infrared_active_lines": 39, "strongest_line_cm-1": 385, "its_intensity_km_per_mol": 344, "total_intensity_km_per_mol": 2509, "highest_polar_longitudinal_frequency_cm-1": 394, "lines": [{"frequency_cm-1": 74, "symmetry": "A (∥ b)", "relative_intensity": 0, "raman_active": true, "kinetic_energy": "Cu 62%, S 19%, Ge 16%"}, {"frequency_cm-1": 76, "symmetry": "B (⊥ b)", "relative_intensity": 0, "raman_active": true, "kinetic_energy": "Cu 70%, S 19%"}, {"frequency_cm-1": 81, "symmetry": "A (∥ b)", "relative_intensity": 0, "raman_active": true, "kinetic_energy": "Cu 81%, S 18%"}, {"frequency_cm-1": 85, "symmetry": "B (⊥ b)", "relative_intensity": 0, "raman_active": true, "kinetic_energy": "Cu 81%"}, {"frequency_cm-1": 89, "symmetry": "A (∥ b)", "relative_intensity": 0, "raman_active": true, "kinetic_energy": "Cu 78%"}, {"frequency_cm-1": 99, "symmetry": "B (⊥ b)", "relative_intensity": 0, "raman_active": true, "kinetic_energy": "Cu 57%, Fe 22%, S 17%"}, {"frequency_cm-1": 101, "symmetry": "A (∥ b)", "relative_intensity": 0, "raman_active": true, "kinetic_energy": "Cu 78%"}, {"frequency_cm-1": 104, "symmetry": "B (⊥ b)", "relative_intensity": 0, "raman_active": true, "kinetic_energy": "Cu 48%, Ge 31%, S 15%"}, {"frequency_cm-1": 111, "symmetry": "A (∥ b)", "relative_intensity": 0, "raman_active": true, "kinetic_energy": "Cu 74%"}, {"frequency_cm-1": 113, "symmetry": "B (⊥ b)", "relative_intensity": 0, "raman_active": true, "kinetic_energy": "Cu 32%, Fe 27%, Ge 25%"}, {"frequency_cm-1": 115, "symmetry": "B (⊥ b)", "relative_intensity": 0, "raman_active": true, "kinetic_energy": "Ge 43%, Cu 41%"}, {"frequency_cm-1": 117, "symmetry": "A (∥ b)", "relative_intensity": 0, "raman_active": true, "kinetic_energy": "Cu 39%, Fe 26%, Ge 18%"}, {"frequency_cm-1": 156, "symmetry": "B (⊥ b)", "relative_intensity": 0, "raman_active": true, "kinetic_energy": "Cu 62%, Ge 18%"}, {"frequency_cm-1": 160, "symmetry": "A (∥ b)", "relative_intensity": 0, "raman_active": true, "kinetic_energy": "Ge 45%, Cu 35%, S 20%"}, {"frequency_cm-1": 165, "symmetry": "B (⊥ b)", "relative_intensity": 0, "raman_active": true, "kinetic_energy": "Cu 47%, Ge 24%, Fe 15%"}, {"frequency_cm-1": 167, "symmetry": "A (∥ b)", "relative_intensity": 0, "raman_active": true, "kinetic_energy": "Ge 51%, Cu 31%, S 18%"}, {"frequency_cm-1": 177, "symmetry": "B (⊥ b)", "relative_intensity": 0, "raman_active": true, "kinetic_energy": "Fe 32%, Cu 32%, Ge 21%"}, {"frequency_cm-1": 180, "symmetry": "A (∥ b)", "relative_intensity": 0, "raman_active": true, "kinetic_energy": "Fe 33%, Cu 28%, Ge 23%"}, {"frequency_cm-1": 257, "symmetry": "B (⊥ b)", "relative_intensity": 42, "raman_active": true, "kinetic_energy": "S 80%", "motion": "stretches Cu–S"}, {"frequency_cm-1": 260, "symmetry": "A (∥ b)", "relative_intensity": 45, "raman_active": true, "kinetic_energy": "S 79%, Cu 17%", "motion": "stretches Cu–S"}, {"frequency_cm-1": 261, "symmetry": "B (⊥ b)", "relative_intensity": 75, "raman_active": true, "kinetic_energy": "S 76%, Cu 17%", "motion": "stretches Cu–S"}, {"frequency_cm-1": 276, "symmetry": "B (⊥ b)", "relative_intensity": 18, "raman_active": true, "kinetic_energy": "S 89%", "motion": "stretches Cu–S"}, {"frequency_cm-1": 280, "symmetry": "A (∥ b)", "relative_intensity": 6, "raman_active": true, "kinetic_energy": "S 88%", "motion": "stretches Cu–S"}, {"frequency_cm-1": 285, "symmetry": "B (⊥ b)", "relative_intensity": 18, "raman_active": true, "kinetic_energy": "S 96%", "motion": "stretches Cu–S"}, {"frequency_cm-1": 288, "symmetry": "A (∥ b)", "relative_intensity": 0, "raman_active": true, "kinetic_energy": "S 85%", "motion": "stretches Cu–S"}, {"frequency_cm-1": 292, "symmetry": "A (∥ b)", "relative_intensity": 28, "raman_active": true, "kinetic_energy": "S 83%", "motion": "stretches Cu–S"}, {"frequency_cm-1": 294, "symmetry": "B (⊥ b)", "relative_intensity": 5, "raman_active": true, "kinetic_energy": "S 88%", "motion": "stretches Cu–S"}, {"frequency_cm-1": 299, "symmetry": "A (∥ b)", "relative_intensity": 0, "raman_active": true, "kinetic_energy": "S 95%"}, {"frequency_cm-1": 308, "symmetry": "B (⊥ b)", "relative_intensity": 29, "raman_active": true, "kinetic_energy": "S 93%", "motion": "stretches Ge–S"}, {"frequency_cm-1": 313, "symmetry": "B (⊥ b)", "relative_intensity": 57, "raman_active": true, "kinetic_energy": "S 68%, Fe 26%"}, {"frequency_cm-1": 315, "symmetry": "A (∥ b)", "relative_intensity": 1, "raman_active": true, "kinetic_energy": "S 94%", "motion": "stretches Cu–S"}, {"frequency_cm-1": 318, "symmetry": "A (∥ b)", "relative_intensity": 25, "raman_active": true, "kinetic_energy": "S 78%, Fe 18%"}, {"frequency_cm-1": 320, "symmetry": "B (⊥ b)", "relative_intensity": 24, "raman_active": true, "kinetic_energy": "S 77%, Fe 20%"}, {"frequency_cm-1": 333, "symmetry": "B (⊥ b)", "relative_intensity": 92, "raman_active": true, "kinetic_energy": "S 84%", "motion": "stretches Ge–S"}, {"frequency_cm-1": 347, "symmetry": "A (∥ b)", "relative_intensity": 0, "raman_active": true, "kinetic_energy": "S 79%, Ge 20%", "motion": "stretches Ge–S"}, {"frequency_cm-1": 360, "symmetry": "A (∥ b)", "relative_intensity": 89, "raman_active": true, "kinetic_energy": "S 72%, Ge 28%", "motion": "stretches Ge–S"}, {"frequency_cm-1": 367, "symmetry": "B (⊥ b)", "relative_intensity": 45, "raman_active": true, "kinetic_energy": "S 73%, Ge 26%", "motion": "stretches Ge–S"}, {"frequency_cm-1": 385, "symmetry": "B (⊥ b)", "relative_intensity": 100, "raman_active": true, "kinetic_energy": "S 74%, Ge 26%", "motion": "stretches Ge–S"}, {"frequency_cm-1": 391, "symmetry": "A (∥ b)", "relative_intensity": 26, "raman_active": true, "kinetic_energy": "S 72%, Ge 28%", "motion": "stretches Ge–S"}]}, "ground_state": {"method": "r²SCAN", "program": "dft", "energy_above_hull_meV_per_atom": 0, "magnetic_order": "antiferromagnetic"}, "notes_on_the_results": {"notes": ["HSE06 gave no electronic permittivity. The response to a field didn't converge with the k-points of our usual mesh, and no finer one was run. So PBEsol stood in for HSE06, with a U of 3.5 eV on Fe. In our tests PBEsol+U's value was 8 to 34% above HSE06's in seven magnets, and 81% in one with a narrow gap, so it doesn't compare well with another crystal's in HSE06.", "The second strongest line, at 333 cm⁻¹, is 92% as strong as the strongest, so a small error could make them change places.", "The Born charges, as means over directions and each element's atoms, are 0.65 for Cu, 1.50 for Fe, 2.94 for Ge and −1.43 for S. A line's dipole needn't follow from the mean Born charges, since their principal values run from −3.51 to −0.76 for S.", "The remaining notes are on the crystal's structure and ground state.", "Without a U, the gap in r²SCAN of a compound with moments on an open d shell can be several times too narrow."]}, "run_times": {"this_property": ["r²SCAN finite-difference Γ-point phonons with their ground state (28 atoms, 60 k-points, spin-polarised): 3.3 h on 16 vCPUs (AMD EPYC).", "r²SCAN single point with Berry-phase polarisation, 85 runs (28 atoms, 120 k-points, spin-polarised): 7.4 to 14 min each on 16 vCPUs, summing to 15 h.", "HSE06 single point (28 atoms, 18 k-points, spin-polarised): 3.2 min on 16 vCPUs (AMD EPYC).", "HSE06 DFPT permittivity and Born charges with their ground state (28 atoms, 18 k-points, spin-polarised): 2.9 h on 32 vCPUs (AMD EPYC).", "PBEsol+U single point, 3 runs (28 atoms, spin-polarised): from 15 s (18 k-points) to 79 s (90 k-points) on 16 vCPUs (AMD EPYC), summing to 1.9 min.", "PBEsol+U search for the lowest filling of the orbitals (28 atoms, 6 k-points, spin-polarised, light settings): 40 s on 4 vCPUs (AMD EPYC).", "PBEsol+U single point with band energies, 2 runs (28 atoms, 90 k-points, spin-polarised): 46 s (bands at 7 k-points) and 3.5 min (bands at 184 k-points) on 16 vCPUs (AMD EPYC).", "PBEsol+U DFPT permittivity and Born charges with their ground state (28 atoms, 90 k-points, spin-polarised): 69 min on 32 vCPUs (Intel Xeon).", "Together these used 423 vCPU-hours."]}}